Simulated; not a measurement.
{"formula": "Y6PSe3S2", "space_group": "C2/m", "property": "electric field gradients and quadrupole couplings", "method": {"name": "r²SCAN", "program": "dft", "known_error": "In our tests on 74 crystals, 83 quadrupole couplings of various elements lay typically 10% from the measured ones, and within 25% four times in five, though small ones can be far off."}, "notes": ["The gradients are for atoms at rest. Vzz is the tensor's principal value of largest size. A coupling is the size of eQVzz/h, for the isotope's tabulated quadrupole moment Q (Stone, IAEA, INDC(NDS)-0833, 2021). A site's number counts its element's sites in the structure's order."], "caution": "Some of these results are doubtful; see the notes after them.", "values": {"sites": {"Y1": {"Vzz_1e21_V_per_m2": -3.27, "asymmetry": 0.02}, "Y2": {"Vzz_1e21_V_per_m2": -3.27, "asymmetry": 0.03}, "P": {"Vzz_1e21_V_per_m2": -0.05, "asymmetry": 0.87}, "Se1": {"Vzz_1e21_V_per_m2": 2.15, "asymmetry": 0.09}, "Se2": {"Vzz_1e21_V_per_m2": 1.58, "asymmetry": 0.34}, "S": {"Vzz_1e21_V_per_m2": 0.09, "asymmetry": 0.56, "Vzz_axis": "at 53° to its shortest bond (to Y)", "isotope": "33S", "quadrupole_coupling_size_MHz": 0.158, "highest_NQR_line_MHz": 0.083}}}, "structure": {"cell": {"a": 6.908, "b": 11.963, "c": 7.029, "beta": 109.11}, "sites": [["Y", "4i", 0.253, 0, 0.7746], ["Y", "8j", 0.2392, 0.1638, 0.2258], ["P", "2a", 0, 0, 0], ["Se", "2d", 0, 0.5, 0.5], ["Se", "4h", 0, 0.1677, 0.5], ["S", "4g", 0, 0.3332, 0]], "relaxed_in": "r²SCAN", "starting_structure": "a calculated one from the Alexandria database"}, "ground_state": {"method": "r²SCAN", "program": "dft", "energy_above_hull_meV_per_atom": 0, "magnetic_order": "none"}, "notes_on_the_results": {"notes": ["At S, a coarser mesh of k-points changes the gradient by 14%.", "By Löwdin's projections, S's p orbital along the axis of Vzz holds 1.58 electrons, and the two across it 1.57 each on average. These counts move charge from anions to cations, so they compare only between sites with like neighbours, and to about 0.03 electron. In our tests an imbalance of under 0.2 electron followed the gradient poorly.", "At Y1, Y2, P, Se1 and Se2, a coarser mesh of k-points may change the gradient by up to a quarter, or by 0.04 × 10²¹ V/m² where it is small.", "Where the asymmetry is near 1, Vzz's sign and axis say little."]}, "run_times": {"this_property": ["r²SCAN single point with electric field gradients, 2 runs (12 atoms): 13 s (7×7×7 k-mesh) and 21 s (9×9×9 k-mesh) on 16 vCPUs (AMD EPYC).", "r²SCAN single point (12 atoms, 7×7×7 k-mesh): 19 s on 16 vCPUs (AMD EPYC).", "Together these used 14 vCPU-minutes."]}}